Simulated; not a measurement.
{"material": "amorphous SiO₂/largely crystalline HfO₂ with an oxide layer of 50% Gd and 50% Sc, at 3.6×10¹⁴ cations/cm²", "family": "thinner and thicker dipole layers between amorphous silica and largely crystalline hafnia", "design": {"dopant": "Gd", "codopant": "Sc", "share": 50, "cations": 4}, "added_cations_1e14_per_cm2": {"Gd": 1.81, "Sc": 1.81}, "method": "Learned potentials made this structure. NEP89 quenched the two films, and PET-MAD relaxed them, and then, with every mass set to 25 u, melted the middle of the stack at 5000 K, held it at 3200 K for 4.5 ps, cooled it to 1400 K in 9 ps and then to 100 K, and relaxed it. r²SCAN in VASP at 420 eV (PAW, Γ point, dipole correction) then relaxed it for up to 12 steps, towards 0.12 eV/Å. Atoms tagged 0 stayed where the potentials put them, and those tagged 2 moved as one body. A threshold shift is the vacuum step of a blank, which is the same stack with a layer of HfO₂, less this stack's. The learned potential is poor for open 4f shells, so it melted Y in place of Gd, and only the DFT relaxation tells the two apart. There Gd is trivalent, with its 4f electrons held in the core, so their levels are left out of the gap. Our DFT code has no PAW file of Eu, Gd or Yb with 4f in the core, so VASP calculated these cells. The undoped ones are our DFT code's. The blank's layer has as many cations as this one. What HSE06 adds to the blank is taken from a blank with eight. No cell was tested for whether bonds still join the silica to the hafnia.", "check_against_measurements": "At this dose the method failed its check. With La, Al and Y, mean shifts from the blank were 0.165 V off, where predicting no shift gives 0.166, though the three came out in the measured order. From the stack with no layer, which wasn't the check's zero, they were 0.05 V off. The measured values were interpolated or scaled from other doses, and the other elements and quantities are unchecked at this one. Measured with Gd alone, in other stacks: about −0.35 V from a cap of unknown dose, though +0.11 V without the gate's silicon overlayer (Caraveo-Frescas et al., Applied Physics Letters, 2012). Measured with Sc alone, in other stacks: −0.05 V for a whole film of its oxide, with fixed charge taken out (Adachi et al., ECS Transactions 11(4), 157, 2007).", "limits": "There is no silicon channel, gate metal or fixed charge, and the layer was put at the interface by hand. The potentials have no explicit long-range electrostatics. PET-MAD's energies favour large dipoles more than r²SCAN's do, so it probably exaggerates differences between layers. The slab's free faces can set its gap. The melt's height is fixed by an assumed volume for each oxide, which the added thickness mostly repeats.", "note": "This is one small glass. Its step scatters from glass to glass by 0.6 to 1.2 V, depending on the layer, so only the mean of many is a prediction. A state's shares are of its weight inside VASP's PAW spheres, and another division would give other shares.", "zero_of_the_shifts": "The blank only adds HfO₂ to HfO₂, which should shift nothing, yet its vacuum step lies 0.21 ± 0.05 V from that of the stack with no layer, for an unknown cause. So the zero of these shifts is unsure by about that much, and those from the blank were mostly more negative than the measured ones. This layer's mean shift is negative from the blank and positive from the stack with no layer, so the calculation doesn't show which way it moves a threshold.", "threshold_shift_of_all_cells_V": {"mean": -0.132, "standard_error": 0.083, "cells": 128, "mean_from_the_stack_with_no_layer": 0.081}, "r2SCAN": {"vacuum_step_hafnia_less_silica_eV": -1.214, "slab_gap_eV": 4.224, "highest_filled_state_shares": {"Si": 0.0, "O": 0.93, "Hf": 0.06, "Gd": 0.0, "Sc": 0.0}, "lowest_empty_state_shares": {"Si": 0.02, "O": 0.11, "Hf": 0.4, "Gd": 0.06, "Sc": 0.42}, "threshold_shift_V": -1.194, "largest_force_left_eV_per_angstrom": 0.214, "dopants": {"Gd": {"effective_coordination_number": 5.17, "oxygen_bond_angstrom": 2.273, "share_of_its_oxygens_on_Si": 0.6, "share_of_its_oxygens_on_Hf": 0.5}, "Sc": {"effective_coordination_number": 4.34, "oxygen_bond_angstrom": 2.032, "share_of_its_oxygens_on_Si": 0.67, "share_of_its_oxygens_on_Hf": 0.56}}, "Si_O_Si_bridges": 39, "oxygens_on_one_Si": 18, "O_O_bonds": 0}, "structure_from_the_learned_potentials": {"cell_angstrom": [10.5, 10.5, 28.0], "elements": "Si O O O O O Si O O O O O Si Si O Si O O O Si O O O Si O Si Si Si O O Si Si O Si Si Si O O O Si Si O Si O O Si O O O O O Si O Si O O O O Si O Si O Si O O O O O O O O O O O O O O O Hf Hf O O O O O Hf Hf Hf Hf O O O O O O O Hf O Hf Hf O Hf O Hf Hf O O O O O Hf O O O O O O Hf O O O Hf O O Hf Hf O Hf O O Hf O Hf Hf O Hf O O O O O O Hf Hf Gd O Sc O Sc O O O O Gd", "tags": "1101111100111111100001001000011101100010000010000010101010100010111001111112221212212121112122112122222122211121121221121211111222122122111222111111111111", "positions_angstrom": [[10.111, 0.951, 11.791], [6.744, 5.584, 14.703], [5.498, 1.942, 7.899], [5.31, 5.058, 12.702], [0.971, 0.63, 12.531], [3.915, 7.354, 10.32], [3.153, 5.972, 9.729], [8.521, 10.268, 16.893], [8.62, 5.064, 6.799], [3.021, 6.167, 8.105], [1.719, 5.674, 10.353], [0.42, 6.541, 16.909], [5.406, 7.821, 10.749], [0.39, 6.862, 15.318], [6.367, 6.536, 10.744], [2.406, 4.752, 14.312], [7.872, 5.021, 12.143], [2.45, 4.68, 5.896], [6.457, 4.384, 8.128], [3.416, 8.642, 6.36], [3.221, 0.674, 7.539], [8.334, 5.749, 9.379], [1.993, 8.897, 7.156], [6.089, 3.212, 7.077], [3.576, 7.858, 16.7], [8.752, 9.887, 7.421], [2.376, 6.126, 6.59], [6.188, 8.374, 7.911], [5.011, 3.895, 6.073], [3.551, 1.493, 9.95], [4.048, 4.372, 11.936], [9.38, 0.465, 15.66], [9.232, 0.253, 6.122], [7.902, 6.107, 10.927], [7.892, 1.844, 13.661], [0.744, 7.982, 7.683], [3.233, 3.182, 7.892], [9.786, 8.64, 7.594], [0.926, 7.947, 9.26], [7.53, 5.58, 7.915], [8.826, 3.444, 6.7], [0.48, 1.343, 7.739], [0.002, 1.269, 6.18], [3.533, 9.895, 5.33], [4.082, 4.771, 10.353], [3.462, 3.5, 6.292], [7.404, 2.807, 6.229], [4.726, 8.61, 7.293], [8.807, 0.345, 8.74], [3.287, 2.171, 5.386], [8.599, 1.764, 15.131], [3.953, 1.818, 8.441], [3.864, 0.26, 12.408], [2.821, 0.724, 5.933], [5.78, 8.775, 11.969], [9.991, 2.781, 5.773], [10.283, 1.677, 10.322], [9.069, 2.975, 8.242], [6.762, 4.706, 13.312], [6.768, 6.92, 7.493], [9.789, 1.638, 8.8], [0.836, 6.633, 6.752], [4.358, 1.42, 11.374], [7.237, 9.408, 7.247], [8.98, 7.227, 11.469], [9.05, 1.962, 12.532], [4.141, 2.798, 12.172], [3.229, 7.18, 5.679], [1.272, 0.677, 5.419], [0.239, 0.739, 16.537], [9.008, 4.167, 16.69], [6.111, 8.731, 9.497], [1.103, 8.346, 15.13], [9.204, 5.454, 19.041], [9.114, 1.888, 18.938], [10.109, 5.431, 22.621], [2.052, 5.436, 22.66], [7.62, 3.688, 20.852], [2.215, 2.082, 16.32], [0.904, 0.181, 22.241], [6.961, 0.554, 13.352], [10.147, 3.68, 20.664], [2.053, 8.93, 22.66], [6.342, 8.506, 15.072], [4.854, 5.442, 22.602], [9.927, 0.047, 18.493], [3.485, 8.935, 21.126], [9.924, 3.635, 18.341], [4.745, 7.054, 15.12], [3.447, 8.924, 19.027], [4.855, 1.942, 22.604], [0.694, 8.986, 18.075], [10.146, 7.182, 20.664], [4.895, 7.187, 20.644], [1.162, 3.071, 17.724], [3.837, 8.424, 14.035], [8.737, 5.438, 21.148], [5.815, 6.808, 16.977], [8.737, 1.938, 21.148], [0.905, 7.183, 22.243], [7.622, 7.19, 20.853], [6.145, 0.19, 22.236], [4.854, 8.94, 22.6], [2.134, 9.251, 16.617], [0.906, 3.682, 22.243], [2.366, 0.182, 20.842], [4.894, 3.686, 20.647], [6.965, 3.165, 13.714], [6.418, 4.288, 17.797], [3.764, 5.475, 18.932], [6.147, 3.689, 22.235], [9.502, 9.952, 14.445], [5.574, 10.5, 16.671], [7.294, 5.44, 22.665], [3.894, 2.971, 16.745], [2.369, 3.686, 20.845], [10.11, 8.938, 22.62], [7.511, 5.41, 16.606], [5.948, 8.867, 18.625], [2.056, 1.932, 22.66], [2.786, 0.426, 17.568], [6.147, 7.19, 22.232], [8.308, 7.239, 17.174], [3.667, 5.411, 15.095], [4.566, 7.313, 18.502], [9.61, 8.481, 13.16], [9.455, 7.05, 14.556], [3.486, 1.935, 21.128], [7.297, 1.942, 22.67], [7.618, 0.192, 20.854], [4.652, 3.735, 18.368], [7.294, 8.941, 22.666], [3.485, 5.437, 21.128], [4.579, 0.082, 18.444], [2.366, 7.185, 20.841], [8.736, 8.941, 21.146], [8.828, 8.978, 19.061], [1.119, 5.702, 14.5], [4.196, 1.93, 19.12], [4.893, 0.188, 20.647], [10.114, 1.932, 22.616], [10.145, 0.178, 20.661], [9.889, 7.275, 18.446], [6.976, 8.864, 16.925], [5.135, 10.216, 14.342], [2.67, 0.152, 15.09], [2.235, 9.779, 13.274], [9.245, 10.032, 11.658], [0.542, 7.068, 10.853], [0.902, 8.264, 12.445], [2.018, 3.254, 14.739], [5.88, 1.348, 10.875], [2.74, 4.882, 12.718], [7.126, 10.264, 11.109]]}, "structure_after_r2SCAN": {"cell_angstrom": [10.5, 10.5, 28.0], "elements": "Si O O O O O Si O O O O O Si Si O Si O O O Si O O O Si O Si Si Si O O Si Si O Si Si Si O O O Si Si O Si O O Si O O O O O Si O Si O O O O Si O Si O Si O O O O O O O O O O O O O O O Hf Hf O O O O O Hf Hf Hf Hf O O O O O O O Hf O Hf Hf O Hf O Hf Hf O O O O O Hf O O O O O O Hf O O O Hf O O Hf Hf O Hf O O Hf O Hf Hf O Hf O O O O O O Hf Hf Gd O Sc O Sc O O O O Gd", "tags": "1101111100111111100001001000011101100010000010000010101010100010111001111112221212212121112122112122222122211121121221121211111222122122111222111111111111", "positions_angstrom": [[10.21, 0.959, 11.764], [6.83, 5.532, 14.656], [5.498, 1.942, 7.899], [5.361, 5.016, 12.665], [1.089, 0.599, 12.446], [3.923, 7.318, 10.343], [3.177, 5.937, 9.718], [8.647, 10.207, 16.796], [8.62, 5.064, 6.799], [3.021, 6.167, 8.105], [1.742, 5.622, 10.332], [0.534, 6.559, 16.82], [5.416, 7.8, 10.755], [0.501, 6.897, 15.228], [6.371, 6.512, 10.71], [2.447, 4.741, 14.246], [7.919, 5.015, 12.105], [2.45, 4.68, 5.896], [6.457, 4.384, 8.128], [3.416, 8.642, 6.36], [3.221, 0.674, 7.539], [8.352, 5.752, 9.36], [1.993, 8.897, 7.156], [6.089, 3.212, 7.077], [3.725, 7.852, 16.606], [8.752, 9.887, 7.421], [2.376, 6.126, 6.59], [6.188, 8.374, 7.911], [5.011, 3.895, 6.073], [3.548, 1.481, 9.943], [4.097, 4.328, 11.897], [9.488, 0.461, 15.592], [9.232, 0.253, 6.122], [7.909, 6.107, 10.9], [7.978, 1.816, 13.609], [0.744, 7.982, 7.683], [3.233, 3.182, 7.892], [9.786, 8.64, 7.594], [0.927, 7.92, 9.263], [7.53, 5.58, 7.915], [8.826, 3.444, 6.7], [0.48, 1.343, 7.739], [0.002, 1.269, 6.18], [3.533, 9.895, 5.33], [4.116, 4.728, 10.314], [3.462, 3.5, 6.292], [7.404, 2.807, 6.229], [4.726, 8.61, 7.293], [8.807, 0.345, 8.74], [3.287, 2.171, 5.386], [8.632, 1.729, 15.102], [3.953, 1.818, 8.441], [3.923, 0.195, 12.346], [2.821, 0.724, 5.933], [5.864, 8.753, 11.954], [9.991, 2.781, 5.773], [10.315, 1.702, 10.301], [9.069, 2.975, 8.242], [6.816, 4.66, 13.266], [6.768, 6.92, 7.493], [9.789, 1.638, 8.8], [0.836, 6.633, 6.752], [4.38, 1.387, 11.346], [7.237, 9.408, 7.247], [8.954, 7.262, 11.433], [9.181, 1.973, 12.54], [4.183, 2.758, 12.166], [3.229, 7.18, 5.679], [1.272, 0.677, 5.419], [0.337, 0.764, 16.47], [9.115, 4.156, 16.604], [6.092, 8.708, 9.491], [1.289, 8.342, 15.069], [9.316, 5.454, 18.931], [9.233, 1.884, 18.833], [10.256, 5.43, 22.498], [2.199, 5.436, 22.537], [7.767, 3.688, 20.729], [2.33, 2.067, 16.247], [1.051, 0.18, 22.118], [7.087, 0.505, 13.254], [10.293, 3.68, 20.54], [2.2, 8.929, 22.537], [6.448, 8.453, 14.988], [5.0, 5.442, 22.479], [10.043, 0.044, 18.391], [3.631, 8.935, 21.002], [10.038, 3.63, 18.247], [4.842, 7.012, 15.043], [3.576, 8.922, 18.908], [5.002, 1.941, 22.48], [0.804, 8.994, 17.982], [10.293, 7.182, 20.541], [5.042, 7.187, 20.52], [1.272, 3.053, 17.646], [3.933, 8.349, 13.94], [8.884, 5.438, 21.025], [5.936, 6.779, 16.892], [8.883, 1.938, 21.024], [1.051, 7.182, 22.119], [7.769, 7.19, 20.729], [6.292, 0.19, 22.112], [5.0, 8.939, 22.476], [2.28, 9.236, 16.583], [1.052, 3.681, 22.119], [2.513, 0.182, 20.719], [5.041, 3.685, 20.524], [7.018, 3.112, 13.626], [6.525, 4.268, 17.715], [3.892, 5.478, 18.833], [6.293, 3.689, 22.112], [9.684, 9.984, 14.356], [5.709, 10.476, 16.584], [7.44, 5.44, 22.542], [3.994, 2.986, 16.644], [2.515, 3.685, 20.722], [10.256, 8.938, 22.496], [7.625, 5.394, 16.549], [6.07, 8.848, 18.528], [2.202, 1.931, 22.537], [2.926, 0.426, 17.487], [6.293, 7.189, 22.109], [8.418, 7.227, 17.094], [3.711, 5.417, 15.014], [4.695, 7.307, 18.398], [9.606, 8.513, 13.074], [9.552, 7.134, 14.506], [3.632, 1.934, 21.005], [7.443, 1.941, 22.547], [7.765, 0.191, 20.73], [4.756, 3.733, 18.266], [7.44, 8.941, 22.543], [3.631, 5.437, 21.004], [4.72, 0.08, 18.341], [2.512, 7.185, 20.717], [8.883, 8.94, 21.023], [8.961, 8.976, 18.96], [1.159, 5.7, 14.401], [4.333, 1.926, 19.005], [5.04, 0.188, 20.523], [10.26, 1.932, 22.493], [10.291, 0.178, 20.538], [10.001, 7.278, 18.343], [7.086, 8.832, 16.828], [5.22, 10.179, 14.259], [2.779, 0.124, 15.042], [2.282, 9.701, 13.26], [9.325, 10.056, 11.606], [0.56, 7.005, 10.85], [0.895, 8.238, 12.415], [2.067, 3.243, 14.687], [5.9, 1.342, 10.822], [2.785, 4.854, 12.654], [7.192, 10.263, 10.995]]}, "run_times": ["melt and quench of 2 cells with the learned potential PET-MAD, 64 runs (154 atoms): 2,725 to 5,747 s each on 4 vCPUs (AMD EPYC, Intel Xeon).", "r²SCAN relaxation in VASP, 128 runs (154 atoms): 889 to 4,118 s each on 16 vCPUs (AMD EPYC, Intel Xeon).", "HSE06 single point in VASP, 4 runs (154 atoms): 1,072 to 1,148 s each on 16 vCPUs (AMD EPYC, Intel Xeon)."]}